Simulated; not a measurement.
{"formula": "CdS", "space_group": "F-43m", "property": "point defect", "of": {"defect": "interstitial S"}, "method": {"name": "HSE06 supercell at one k-point, with the atoms relaxed from where r²SCAN left them after a search in PBEsol, and corrected for its size, with r²SCAN's changes of energy in a larger supercell of 128 atoms", "program": "VASP 6.6.1, with our DFT code for the band gap and the permittivities, and pydefect 0.10.1 for the correction", "known_error": "This sort of defect wasn't checked systematically, but donors' levels deeper than 0.1 eV were 0.3 eV from measured ones on average, and anion vacancies' 0.5 eV; those tests had no larger supercell and no relaxation in the hybrid."}, "notes": ["Each charge's spin was chosen in PBEsol, at a k-point that splits degenerate levels, so a higher one may be the true one. Only the nearest neighbours are listed, so longer bonds may be left out.", "The remaining notes are on the crystal's structure and ground state.", "The gap in r²SCAN is typically 20 to 30% too narrow, by our tests."], "caution": "Some of these results are doubtful; see the notes after them.", "values": {"host_band_gap_eV": 2.11, "stable_charges": [2, 1, 0], "further_charges_may_be_stable": true, "transition_levels": [{"charges": "+2/+1", "above_valence_band_eV": 0.41, "below_conduction_band_eV": 1.7}, {"charges": "+1/0", "above_valence_band_eV": 0.68, "below_conduction_band_eV": 1.43}], "capture_of_a_carrier": {"charge_before": 1, "captures": "electron", "zero_phonon_line_eV": 1.43, "relaxation_energy_eV": 0.52, "mean_phonon_energy_meV": 39, "huang_rhys_factor": 13.3, "classical_barrier_to_nonradiative_capture_eV": 0.4, "emission_peak_if_radiative_eV": 0.91, "emission_width_at_300_K_eV": 0.42}}, "structure": {"cell": {"a": 5.878}, "sites": [["Cd", "4a", 0, 0, 0], ["S", "4c", 0.25, 0.25, 0.25]], "relaxed_in": "r²SCAN", "starting_structure": "a measured one from the Crystallography Open Database"}, "ground_state": {"method": "r²SCAN", "program": "our DFT code", "energy_above_hull_meV_per_atom": 0, "magnetic_order": "none"}, "notes_on_the_results": {"notes": ["Charges from +4 to −2 were calculated, in a supercell of 54 atoms whose images lie 12.5 Å apart. There, at one mean-value k-point, away from Γ, VASP relaxed 29 defect structures with PBEsol, and then, with r²SCAN, the best at each charge that the defect held. A relaxation stops, often at its first step in the second functional, once it is predicted to gain under 4 meV more in the first or 8 meV in the second, and that gain is counted. One that runs out of steps may have up to 50 meV left. The size correction (after Kumagai and Oba) uses a static permittivity of 9.1.", "VASP then relaxed the perfect cell and seven of the defect's structures in HSE06, on the same lattice. The perfect cell's atoms hardly moved. The valence-band top is the perfect cell's highest level, moved by r²SCAN's step from its k-point to the true top, and the gap of 2.1 eV is HSE06's by our DFT code.", "With r²SCAN, VASP also relaxed the states that are stable or nearly so in a larger supercell, of 128 atoms whose images lie 16.6 Å apart, and corrected them likewise. That changed their energies by +0.02 eV at +2, +0.03 eV at +1 and +0.02 eV at 0. HSE06 wasn't run in that cell, and its energies at those charges are given the same changes.", "As the Fermi level rises through the gap, the defect's charge goes from +2 to +1, then 0. (+2/+1) lies 0.41 eV above the valence-band top and 1.70 eV below the conduction-band bottom. (+1/0) lies 0.68 eV above the valence-band top and 1.43 eV below the conduction-band bottom. No negative state was found to be stable in the gap.", "Counting from the valence-band top, the study from r²SCAN's energies, in the same gap, has (+2/+1) at 0.21 eV; (+1/0) at 0.67 eV.", "At a charge of 0, it has 1 S at 2.11 Å and 1 Cd at 2.47 Å, and one S atom has moved 1.1 Å away from it. At a charge of +1, with one unpaired electron and 87% of the atoms' spin on two S, it has 1 S at 2.00 Å, and one S atom has moved 1.1 Å away from it. At a charge of +2, it has 2 S at 2.06 Å, and 2 S atoms have moved 0.9 Å off their sites.", "At a charge of +4 the run of a structure that isn't among the stable ones in r²SCAN didn't finish soundly, and is left out.", "The defect's own relaxation in HSE06 gained 0.08 eV at +3, 0.01 eV at +2, 0.02 eV at +1, 0.01 eV at 0, 0.01 eV at −1 and 0.01 eV at −2.", "At a charge of +1 the defect can capture an electron from the conduction-band bottom, which frees 1.43 eV. The atoms then move, by 3.8 amu^½ Å in mass-weighted distance, and give 0.52 eV to phonons, so the emission peaks at 0.91 eV. Of that relaxation, 0.15 eV is the correction for the cell's size, mostly for the ions' polarisation beyond it. The motion and its forces are only those within the cell. By the forces that set off that motion, the phonons' mean energy is 39 meV, and so the Huang–Rhys factor is 13. That makes the band 0.33 eV wide at half its height in the cold, and 0.42 eV at 300 K. The two states' parabolas cross 0.40 eV up, which is the classical barrier to capture without light. Any error in HSE06's gap passes into these energies. Stiff modes rule the phonons' mean energy, so the Huang–Rhys factor is a lower bound. In our one test, HSE06 put the emission of C in GaN 0.6 eV too low.", "Another form of this crystal is 3 meV per atom lower, so this one may be unstable to a distortion that this supercell can't hold."]}, "run_times": {"this_property": ["Our DFT code, r²SCAN single point (2 atoms, 6×6×6 k-mesh): 3 s on 4 vCPUs (AMD EPYC).", "Our DFT code, HSE06 single point (2 atoms, 6×6×6 k-mesh): 4 s on 16 vCPUs (AMD EPYC).", "Our DFT code, r²SCAN single point with band energies (2 atoms, 7×7×7 k-mesh, bands at 4 k-points): 4 s on 4 vCPUs (AMD EPYC).", "Our DFT code, r²SCAN DFPT Γ-point phonons, permittivity and Born charges with their ground state (2 atoms, 7×7×7 k-mesh, 9×9×9 k-mesh for the density and further k-points of its own for the field's response): 11 s on 4 vCPUs (AMD EPYC).", "pydefect, finite-size charge corrections, 37 runs: 2 to 4 s each on 4 vCPUs, summing to 82 s.", "Its runs, timed or not, include those on the perfect crystal, and the semilocal search for the defect's structures."]}}